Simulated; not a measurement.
{"formula": "HfGaGe", "space_group": "Cmcm", "property": "orbital make-up of the electronic states", "method": {"name": "r²SCAN, with Löwdin's projections of the states", "program": "our DFT code", "known_error": "In our tests on 61 crystals, our DFT code and VASP agreed within 0.05 eV on a centre and 1 point on a share nine times in ten, but another choice of orbitals often changes a share by 10 to 60% of itself, and typically moves a centre by 0.1 eV, or by 0.3 for an early metal's d and 0.7 for a metal's p."}, "notes": ["Our DFT code projects the states on free atoms' orbitals, made orthogonal by Löwdin's method, and our own script averages over energy, so counts and shares are approximate.", "A shell's centre is the mean energy of the middle 80% of its filled states, over all its element's atoms, and its marks are the means around their 10% and 90% points. Its count includes its share of the bonds, so a formally empty shell has one too.", "Energies are from the Fermi level, and states are counted down to −17 eV. A shell may have gaps between its marks, so its centre is a mean and needn't be a level. Weight in a distant band can pull a mark far out, and the centre too.", "Densities of states are of both spins, and are converged to about 5%, except beside narrow peaks and in dips. Those at the Fermi level are averaged over about 0.1 eV, so beside a steep edge they take in its tail.", "The rest of the states lies in shells that aren't named, such as most elements' outer s, or in no orbital, as between the atoms. Most metals' empty p shells aren't projected on, so their neighbours' counts and shares take in part of that weight.", "These states are calculated without spin–orbit coupling, which would split Hf 5d."], "values": {"filled_shells": {"Hf 5d": {"electrons_per_atom": 3.2, "centre_eV": -2.61, "lower_mark_eV": -7.6, "upper_mark_eV": -0.5}, "Ga 4s": {"electrons_per_atom": 1.0, "centre_eV": -6.25, "lower_mark_eV": -9.7, "upper_mark_eV": -2.5}, "Ga 4p": {"electrons_per_atom": 2.1, "centre_eV": -3.37, "lower_mark_eV": -8.7, "upper_mark_eV": -0.6}, "Ge 4s": {"electrons_per_atom": 1.3, "centre_eV": -8.84, "lower_mark_eV": -11.5, "upper_mark_eV": -3.7}, "Ge 4p": {"electrons_per_atom": 2.7, "centre_eV": -3.54, "lower_mark_eV": -7.8, "upper_mark_eV": -1.4}}, "states_at_the_fermi_level_per_eV_per_atom": 0.36, "mean_states_per_eV_per_atom_in_ranges_from_the_fermi_level": {"−1.5 to 0 eV": 0.5, "−0.3 to 0 eV": 0.4, "0 to 0.3 eV": 0.34, "0 to 1.5 eV": 0.27}, "shares_at_the_fermi_level_percent": {"Hf 5d": 60, "Ga 4p": 24, "Ge 4p": 8, "Ga 4s": 3, "Ge 4s": 2, "the rest": 3}, "states_at_the_fermi_level_per_eV_per_atom_of_its_element": {"Hf 5d": 0.64, "Ga 4s": 0.027, "Ga 4p": 0.26, "Ge 4s": 0.024, "Ge 4p": 0.084}}, "structure": {"cell": {"a": 3.807, "b": 14.707, "c": 3.783}, "sites": [["Hf", "4c", 0, 0.0968, 0.25], ["Ga", "4c", 0, 0.7518, 0.25], ["Ge", "4c", 0, 0.4329, 0.25]], "relaxed_in": "r²SCAN", "starting_structure": "a calculated one from the Alexandria database"}, "ground_state": {"method": "r²SCAN", "program": "our DFT code", "energy_above_hull_meV_per_atom": 19, "magnetic_order": "none"}, "notes_on_the_results": {"notes": ["Within 1.5 eV of the Fermi level the density of states, per eV and atom and averaged over about 0.1 eV, is highest (0.67) at −1.15 eV. Within 1.5 eV of the Fermi level it is lowest (0.24) at +1.30 eV."]}, "run_times": {"this_property": ["Our DFT code, r²SCAN single point with density of states (6 atoms, 900 k-points, 5,508-point k-mesh for the density of states): 26 s on 16 vCPUs (AMD EPYC)."]}}